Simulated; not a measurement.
{"formula": "Hf2AgAu3", "space_group": "P4mm", "property": "magnetic moments under pressure", "method": {"name": "r²SCAN, from cells of slightly less and more volume with the shape and atoms relaxed, at 0 K", "program": "dft", "known_error": "In our tests of r²SCAN on three strongly magnetic metals, the net moment's fall with pressure was within 12% of the measured one in two of them, but three times too small in YFe₂, and in 29 crystals whose d ln m/d ln V was 1 or more, another meta-GGA found no magnetic order in half, and typically differed by a factor of two in the rest."}, "notes": ["The values leave out spin–orbit coupling."], "caution": "Some of these results are doubtful; see the notes after them.", "structure": {"cell": {"a": 3.545, "c": 8.769}, "sites": [["Hf", "1a", 0, 0, 0], ["Hf", "1b", 0.5, 0.5, 0.4937], ["Ag", "1a", 0, 0, 0.6693], ["Au", "1a", 0, 0, 0.3336], ["Au", "1b", 0.5, 0.5, 0.1642], ["Au", "1b", 0.5, 0.5, 0.8272]], "relaxed_in": "r²SCAN", "starting_structure": "a calculated one from the Open Quantum Materials Database"}, "values": {"log_moment_slope_with_log_volume": 0.31, "hydrostatic_bulk_modulus_GPa": 157}, "ground_state": {"method": "r²SCAN", "program": "dft", "energy_above_hull_meV_per_atom": 42, "magnetic_order": "antiferromagnetic", "kind_of_order_is_decided_in_this_method": false}, "notes_on_the_results": {"notes": ["With 2% less and more volume (steps of 0.02 in ln V), and the shape and atoms relaxed, in the same magnetic order, the pressure changes by +3.30 and −2.98 GPa, which is a bulk modulus of 157 GPa. Each 1% of volume changes a by 0.37% and c by 0.25%.", "The integral of the spin density's size, which is 0.10 μB per atom, changes by −0.60% when squeezed and by +0.65% when stretched, so d ln m/d ln V is 0.31.", "Its elastic constants didn't settle whether the structure is mechanically stable, and these results are for it with its symmetry kept.", "The remaining notes are on the crystal's structure and ground state.", "The magnetic order is undecided, since the lowest states are too close to rank with confidence. DFT often gives a metal weak moments that the real one lacks, so this one's may not be real."]}, "run_times": {"this_property": ["r²SCAN relaxation in a fixed cell, 5 runs (12 atoms, 392 k-points, spin-polarised): from 37 s (1 step) to 2.2 min (3 steps) on 16 vCPUs (Intel Xeon), summing to 6.4 min."]}}